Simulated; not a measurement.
{"formula": "Li3ScBr6", "space_group": "C2", "property": "spin–orbit splittings at the band edges", "method": {"name": "r²SCAN with spin–orbit coupling", "program": "dft", "known_error": "In our tests on 11 semiconductors with no atom heavier than tellurium, r²SCAN's split-off energies were typically 5% under the measured ones (in Carrier and Wei, arXiv:cond-mat/0403409), while its gaps are usually too narrow, and its spin splittings have had only one test against measurement (Sakano et al., arXiv:1205.3005)."}, "notes": ["The bands, and so the gap, were made self-consistent with spin–orbit coupling, with no atom moved.", "Coordinates of k are in the reciprocal axes of the conventional cell.", "The remaining notes are on the crystal's structure and ground state.", "The gap of a halide in r²SCAN+rVV10 is typically 25 to 35% too narrow, by our tests."], "caution": "Some of these results are doubtful; see the notes after them.", "structure": {"cell": {"a": 6.688, "b": 11.506, "c": 6.684, "beta": 109.54}, "sites": [["Li", "2a", 0, 0, 0], ["Li", "2a", 0, 0.3384, 0], ["Li", "2b", 0, 0.5076, 0.5], ["Sc", "2a", 0, 0.67, 0], ["Br", "4c", 0.2375, 0.5064, 0.2472], ["Br", "4c", 0.245, 0.8336, 0.2387], ["Br", "4c", 0.246, 0.6658, 0.7618]], "relaxed_in": "r²SCAN+rVV10", "starting_structure": "a calculated one, made by putting other elements into a structure from the Materials Project or the Crystallography Open Database and relaxing it with the learned potential PET-OMat"}, "values": {"r²SCAN_gap_without_the_coupling_eV": 3.58, "r²SCAN_gap_with_the_coupling_eV": 3.41, "valence_top_at": "Γ", "conduction_bottom_at": "near k = (0.5, 0.49, −0.48)", "valence_spin_splitting_meV": 0, "valence_spin_splitting_coefficient_α_eV_Å": 0.06, "conduction_spin_splitting_meV": 0, "conduction_spin_splitting_coefficient_α_eV_Å": "under 0.05"}, "ground_state": {"method": "r²SCAN+rVV10", "program": "dft", "energy_above_hull_meV_per_atom": 3, "magnetic_order": "none"}, "notes_on_the_results": {"notes": ["Without the coupling, the valence edge at Γ has three levels within 21 meV. With it, the second pair of levels there lies 12 meV lower than the first, and the third 390 meV lower. The closest fit to one threefold level has a split-off energy of 383 meV. That doesn't count as a value, since without the coupling another level lies only 265 meV beyond them, and may be among those pairs.", "Without the coupling, the conduction edge at the zone-boundary point k = (0.5, 0.5, −0.5) has three levels within 222 meV. With it, the second pair of levels there lies 135 meV higher than the first, and the third 227 meV higher. The closest fit to one threefold level has a split-off energy of 38 meV. That doesn't count as a value, since unrelated levels can fit so small an energy by chance.", "Spins at the valence edge: the band's two branches lie within 1 meV of each other. Near Γ they part by 2αk, with a linear coefficient α of 0.06 eV Å roughly along [3 0 1], under 0.05 along [0 1 0], and next to nothing at right angles to both. The spins keep mostly to one axis, roughly along [1 0 0]. Their component along it makes up 95% of their squared length, with each direction of k weighted by its splitting squared. But the spin–orbit field that splits the branches keeps less to one axis than the spins do, since they follow it more fully along some axes than along others. The field's share, which is the largest α² over the sum of α² along α's three principal axes, is 84%, and counts as the overall share. Rashba's pattern makes up 6% of the spins' squared length, with the same weights.", "Spins at the conduction edge: the band's two branches lie within 1 meV of each other. Near the zone-boundary point k = (0.5, 0.5, −0.5) they have no splitting that is linear in k, or one with a coefficient under 0.05 eV Å. The fit gives about 0.013, which is too small to be resolved here."]}, "run_times": {"this_property": ["r²SCAN single point (10 atoms, 36 k-points): 5 s on 4 vCPUs (Intel Xeon 6975P-C).", "r²SCAN single point (10 atoms, 180 k-points): 3 s on one H100 GPU.", "r²SCAN single point with band energies, 3 runs (10 atoms, 36 k-points): from 8 s (bands at 17 k-points) to 17 s (bands at 88 k-points) on 4 vCPUs, summing to 39 s.", "r²SCAN+SOC single point with band energies (10 atoms, 36 k-points, with a search for the band edges over many further k-points): 32 s on 16 vCPUs (Intel Xeon).", "Together these used 11 vCPU-minutes and 3 s of an H100."]}}